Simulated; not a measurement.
{"formula": "RhPd5Pt4", "space_group": "C2/m", "property": "electric field gradients and quadrupole couplings", "method": {"name": "r²SCAN", "program": "our DFT code", "known_error": "These runs use our DFT code's usual PAW data, as the ground state did."}, "notes": ["The gradients are for atoms at rest. Vzz is the tensor's principal value of largest size. A coupling is the size of eQVzz/h, for the isotope's tabulated quadrupole moment Q (Stone, IAEA, INDC(NDS)-0833, 2021). A site's number counts its element's sites in the structure's order.", "Spin–orbit coupling is left out, which can move the gradients at and beside Pt. In our tests it moved some heavy elements' by next to nothing, and Bi's in Bi₂Se₃ by over half.", "The gradients are those of the magnetic state, whose order, uneven filling of the orbitals or slight distortion can give a site a gradient or an asymmetry that the structure's symmetry forbids. Where it makes a site's atoms differ, the largest is given. An NQR line leaves out the hyperfine field of that order, which would split it.", "The remaining notes are on the crystal's structure and ground state.", "The magnetic orders were compared without spin–orbit coupling, which is strong on Rh, and can change which is lowest.", "r²SCAN can give a metal moments that are too large, or that the real one lacks, and can choose the wrong order."], "caution": "Some of these results are doubtful; see the notes after them.", "values": {"sites": {"Rh": {"Vzz_1e21_V_per_m2": -1.24, "asymmetry": 0.13}, "Pd1": {"Vzz_1e21_V_per_m2": 0.47, "asymmetry": 0.71, "isotope": "105Pd", "quadrupole_coupling_size_MHz": 7.44, "highest_NQR_line_MHz": 2.07}, "Pd2": {"Vzz_1e21_V_per_m2": -0.77, "asymmetry": 0.04, "isotope": "105Pd", "quadrupole_coupling_size_MHz": 12.3, "highest_NQR_line_MHz": 3.7}, "Pd3": {"Vzz_1e21_V_per_m2": 1.87, "asymmetry": 0.62, "isotope": "105Pd", "quadrupole_coupling_size_MHz": 29.9, "highest_NQR_line_MHz": 8.43}, "Pt1": {"Vzz_1e21_V_per_m2": 1.93, "asymmetry": 0.19, "Vzz_axis": "at 40° to its shortest bond (to Pt)"}, "Pt2": {"Vzz_1e21_V_per_m2": -0.88, "asymmetry": 0.5, "Vzz_axis": "at 40° to its shortest bond (to Pd)"}}}, "structure": {"cell": {"a": 14.367, "b": 2.757, "c": 7.865, "beta": 105.55}, "sites": [["Rh", "2a", 0, 0, 0], ["Pd", "2c", 0, 0, 0.5], ["Pd", "4i", 0.1985, 0, 0.5991], ["Pd", "4i", 0.4017, 0, 0.1976], ["Pt", "4i", 0.2004, 0, 0.0995], ["Pt", "4i", 0.4002, 0, 0.704]], "relaxed_in": "r²SCAN", "starting_structure": "a calculated one from the Alexandria database"}, "ground_state": {"method": "r²SCAN", "program": "our DFT code", "energy_above_hull_meV_per_atom": 10, "magnetic_order": "ferromagnetic"}, "notes_on_the_results": {"notes": ["At Pt1, a coarser mesh of k-points changes the gradient by 6%.", "At Pt2, a coarser mesh of k-points changes the gradient by 10%.", "By Löwdin's projections in our DFT code, Pt1's d orbitals hold 8.93 electrons, and dxy + dx²−y² − (dxz + dyz)/2 − dz² is +0.05, with z along the axis of Vzz; Pt2's d orbitals hold 8.93 electrons, and dxy + dx²−y² − (dxz + dyz)/2 − dz² is −0.02, with z along the axis of Vzz. These counts move charge from anions to cations, so they compare only between sites with like neighbours, and to about 0.03 electron. A positive imbalance makes Vzz more positive, but uneven p orbitals, which aren't counted, often outweigh it.", "The gradient at Pd1, Pd2, Pd3, Pt1 and Pt2 is what is left of large parts that cancel. In our repeats of gradients over 0.3 × 10²¹ V/m² that passed our other checks, our DFT code's and VASP's sizes differed by over a quarter at 3 of 36 sites of Pd.", "At Rh, Pd1, Pd2 and Pd3, a coarser mesh of k-points may change the gradient by up to a quarter, or by 0.04 × 10²¹ V/m² where it is small.", "We haven't compared a gradient at Pt1 and Pt2 with measurement, so the known error doesn't cover it."]}, "run_times": {"this_property": ["Our DFT code, r²SCAN single point with electric field gradients (10 atoms, 2,700 k-points, spin-polarised): 2.5 min on 16 vCPUs (Intel Xeon).", "Our DFT code, r²SCAN single point with electric field gradients on a coarser k-mesh as a check (10 atoms, 1,344 k-points, spin-polarised): 2.5 min on 16 vCPUs (Intel Xeon).", "Our DFT code, r²SCAN single point (10 atoms, 648 k-points, spin-polarised): 63 s on 16 vCPUs (AMD EPYC).", "Together these used 97 vCPU-minutes."]}}